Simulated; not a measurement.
{"formula": "UHBrCl", "space_group": "R3m", "property": "band gap", "method": {"name": "HSE06, without phonons or spin–orbit coupling", "program": "dft", "known_error": "We have no test on such magnets, and in our tests on four magnetic dioxides of actinides HSE06 missed the measured gap by 0.3 eV on average."}, "notes": ["Whether the gap is direct is judged in the zone of the magnetic cell, which is 4 times as large as the crystal's primitive cell and folds its bands.", "Spin–orbit coupling, which is left out, splits a partly filled f shell, and may change this gap markedly.", "The remaining notes are on the crystal's structure and ground state.", "A partly filled 5f shell has several states in r²SCAN, and a calculation can end in one that is up to 0.1 eV per atom above the lowest, with another gap and another ranking of the magnetic orders.", "The ground state's moments on uranium are the spins alone, without the orbital moments that spin–orbit coupling brings. The real moments on uranium, and their order, may be quite different, or they may vanish.", "r²SCAN puts the filled 5f levels of uranium too high and the empty ones too low, so the real gap may be much wider than r²SCAN's, as it was by 1.5 to 2 eV in our tests of three dioxides.", "r²SCAN+rVV10 can choose the wrong magnetic order, or give one to a crystal that really has none."], "structure": {"cell": {"a": 3.943, "c": 20.228}, "sites": [["U", "3a", 0, 0, 0], ["H", "3a", 0, 0, 0.3347], ["Br", "3a", 0, 0, 0.7644], ["Cl", "3a", 0, 0, 0.5792]], "relaxed_in": "r²SCAN+rVV10", "starting_structure": "a calculated one from the Alexandria database"}, "values": {"band_gap_eV": 2.33, "gap_type": "direct", "least_direct_gap_eV": 2.33, "band_gap_with_spin_orbit_eV": null}, "ground_state": {"method": "r²SCAN+rVV10", "program": "dft", "energy_above_hull_meV_per_atom": 10, "band_gap_eV": 1.14, "band_gap_with_spin_orbit_eV": 0.98, "magnetic_order": "antiferromagnetic"}, "notes_on_the_results": {"notes": ["HSE06 with spin–orbit coupling isn't set up here for magnets. The change that the coupling makes in r²SCAN+rVV10 would leave a gap of 2.17 eV, but what it does to this partly filled shell there needn't hold in HSE06."]}, "run_times": {"this_property": ["HSE06 single point with band energies, 2 runs (16 atoms, 3×3×3 k-mesh, bands at 7 k-points, spin-polarised): 33 to 36 min each on 16 vCPUs.", "PBEsol+U single point, 2 runs (16 atoms, 8 k-points, spin-polarised): 28 s to 3.3 min each on 4 vCPUs (Intel Xeon).", "PBEsol+U search for the lowest filling of the orbitals (16 atoms, 8 k-points, spin-polarised, light settings): 4.8 min on 4 vCPUs (Intel Xeon).", "Together these used 19 vCPU-hours."]}}